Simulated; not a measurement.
{"material": "Ca₃Au on β-Ga₂O₃(001)", "family": "contacts to zinc oxide and gallium oxide", "design": {"semiconductor": "beta-Ga2O3", "face": "(001)", "contact": "Ca3Au"}, "name": "Ca₃Au on β-Ga₂O₃(001)", "semiconductor": "beta-Ga2O3", "semiconductor_face": "(001)", "contact": "Ca3Au", "contact_structure": "relaxed from COD 1510066", "contact_space_group": "Pnma", "spin": "none, so any magnetic order is left out", "terminating_element": null, "segregated_element": null, "method": "Periodic cells of alternating semiconductor and contact, each with two interfaces and its own orientation of the contact, which takes the strain. The learned potential PET-MAD chose each cell's endings and arrangement. The DFT code then relaxed all but the semiconductor's middle in r²SCAN (PAW, 480 eV). A barrier joins r²SCAN's Fermi level to the bulk's HSE06 band edges through the electrostatic potential in that middle. It and the interface energy are means of the cell's two interfaces. The interface energy is against the bulk semiconductor and the strained contact, whose strain energy is the learned potential's, at the chemical potentials given, which are in the middle of any range that is left free, and against the pure element for any added atoms. That with no reservoir has each cell at the potentials that favour it least, of those that the two crystals allow. A relaxation has settled once its forces are under 0.12 eV/Å and the next step promises under 0.03 eV, or once they are under 0.35 eV/Å and two steps have gained under 0.03 eV.", "check_against_measurements": {"summary": "This method failed its comparison with measurements on such contacts. Against published electron barriers of 28 contacts on ZnO and β-Ga₂O₃, it was 0.57 eV off (root mean square), and 0.28 eV too low on average. The difference between two contacts was 0.75 eV off, which is worse than the 0.25 eV of predicting none, as it makes barriers vary with the metal far more than measured ones do. Compounds and interface energies are unchecked. That comparison came before the search was made to favour stoichiometric faces, and a rerun of most of its cases was still worse than predicting none. The calculated gaps of ZnO and β-Ga₂O₃ are only 2.50 and 4.19 eV, against a measured 3.35 (as quoted in Allen's thesis, University of Canterbury, 2008) and 4.88 (as quoted by Mock et al., Physical Review B 96, 245205, 2017), so hole barriers are probably too low. So these values are this method's, and aren't known to be a real contact's.", "properties": {}}, "notes": ["every interface is clean and at 0 K; the search lets the outer 3 to 4 Å of each crystal mix, which for a reactive metal can take up most or all of the contact, as that may be only 11 Å thick", "the search is short and can miss the lowest arrangement, and the barriers have no image lowering or band bending", "the k-mesh is shifted to leave out the zone's centre, so states at a band's very edge aren't sampled; a negative barrier means that the Fermi level lies in the band, and its size is rough", "in choosing the cells, any more or less O than a stoichiometric face has was priced at whichever end of the semiconductor's range of chemical potentials favours it least"], "caution": "Some of these results are doubtful; see the notes after them.", "electron_barrier_eV": 0.08, "hole_barrier_eV": 4.11, "hse06_band_gap_eV": 4.19, "interface_energy_J_per_m2": -3.86, "interface_energy_with_no_reservoir_J_per_m2": -1.99, "values_are": "means over the cells", "cells_without_a_result": 0, "barrier_standard_error_eV": 0.27, "barrier_standard_error_is": "from the 0.27 eV by which such a contact's cells usually scatter", "chemical_potentials_against_the_elements_eV": {"Ga": -2.61, "O": -1.74, "Ca": -0.33, "Au": -1.0}, "cells": [{"contact_face": "(001)", "contact_strains_percent": [0.2, -3.6], "area_angstrom2": 74.5, "formula": "Au10Ca30Ga64O106", "electron_barrier_eV": 0.08, "hole_barrier_eV": 4.11, "interface_energy_J_per_m2": -3.86, "rough_electron_barriers_at_the_semiconductors_upper_and_lower_faces_from_the_field_in_its_middle_eV": [-0.03, 0.19], "k_mesh": [4, 4, 1], "largest_force_eV_per_angstrom": 0.081, "relaxation_settled": true, "thickest_mixed_layer_angstrom": 1.3, "contact_atoms": 40, "contact_atoms_over_3.6_angstrom_from_the_semiconductors": 23, "structure_from_the_learned_potential": {"lattice_angstrom": [[4.557, 6.128, 0.0], [-7.596, 6.128, 0.0], [0.575, -0.844, 39.808]], "species": ["Au", "Au", "O", "Ca", "Ca", "Ca", "Ca", "Ca", "Ca", "O", "O", "O", "O", "O", "O", "O", "O", "Ga", "Ga", "Ga", "Ga", "O", "O", "O", "O", "Ga", "Ga", "Ga", "Ga", "O", "O", "O", "O", "O", "O", "O", "O", "Ga", "Ga", "Ga", "Ga", "O", "O", "O", "O", "Ga", "Ga", "Ga", "Ga", "O", "O", "O", "O", "O", "O", "O", "O", "Ga", "Ga", "Ga", "Ga", "O", "O", "O", "O", "Ga", "Ga", "Ga", "Ga", "O", "O", "O", "O", "O", "O", "O", "O", "Ga", "Ga", "Ga", "Ga", "O", "O", "O", "O", "Ga", "Ga", "Ga", "Ga", "O", "O", "O", "O", "O", "O", "O", "O", "Ga", "Ga", "Ga", "Ga", "O", "O", "O", "O", "Ga", "Ga", "Ga", "Ga", "O", "O", "O", "O", "O", "O", "O", "O", "Ga", "Ga", "Ga", "Ga", "O", "O", "O", "O", "Ga", "Ga", "Ga", "Ga", "O", "O", "O", "O", "O", "O", "O", "O", "Ga", "Ga", "Ga", "Ga", "O", "O", "O", "O", "Ga", "Ga", "Ga", "Ga", "O", "O", "O", "O", "O", "O", "O", "O", "Ga", "Ga", "Ga", "Ga", "O", "O", "O", "O", "Ga", "Ga", "Ga", "Ga", "O", "O", "O", "O", "O", "O", "O", "O", "Ca", "Ca", "Ca", "Ca", "Ca", "Ca", "O", "Au", "Au", "Au", "Ca", "Ca", "Ca", "Ca", "Ca", "Ca", "Au", "Au", "Ca", "Ca", "Ca", "Ca", "Ca", "Ca", "Au", "Au", "Ca", "Ca", "Ca", "Ca", "Ca", "Ca", "Au"], "cartesian_positions_angstrom": [[-3.943, 4.986, -14.95], [0.648, 5.616, -14.734], [-2.213, 7.635, -13.512], [-1.618, 9.81, -13.25], [2.621, 4.942, -12.475], [-1.579, 5.627, -12.393], [1.261, 8.029, -12.263], [-4.123, 7.713, -12.18], [0.027, 1.656, -12.142], [-1.512, 3.369, -11.971], [0.045, 9.796, -11.923], [1.608, 3.148, -11.919], [-3.243, 9.901, -11.831], [3.001, 6.455, -10.874], [0.016, 6.334, -10.866], [-6.083, 6.45, -10.773], [-3.016, 6.283, -10.743], [-0.042, 9.558, -10.134], [-1.554, 3.348, -10.112], [-3.003, 9.528, -10.062], [1.556, 3.212, -10.056], [1.46, 8.482, -9.892], [-1.516, 8.51, -9.838], [-0.038, 2.337, -9.807], [-4.462, 8.429, -9.8], [1.493, 6.547, -9.567], [-1.513, 6.615, -9.53], [-4.563, 6.518, -9.512], [0.017, 0.424, -9.498], [1.547, 4.673, -8.925], [-1.506, 4.705, -8.876], [-4.576, 4.707, -8.822], [-3.045, 10.861, -8.824], [3.017, 6.737, -8.149], [0.006, 6.731, -8.147], [-3.02, 6.729, -8.099], [-6.077, 6.746, -8.089], [-0.008, 4.854, -7.419], [-3.029, 4.87, -7.393], [3.03, 4.87, -7.396], [-1.516, 11.002, -7.36], [-3.036, 2.946, -7.165], [0.0, 2.943, -7.144], [-4.556, 9.084, -7.131], [-1.522, 9.08, -7.127], [0.002, 8.08, -6.816], [-1.522, 1.947, -6.814], [-3.039, 8.077, -6.799], [-6.074, 8.09, -6.784], [-3.049, 11.357, -6.261], [-4.547, 5.22, -6.259], [1.508, 5.207, -6.284], [-1.509, 5.206, -6.272], [0.002, 7.614, -5.051], [-1.52, 1.485, -5.049], [-3.04, 7.612, -5.038], [-6.076, 7.61, -5.033], [-3.038, 10.878, -4.484], [-4.557, 4.751, -4.484], [1.519, 4.751, -4.484], [-1.519, 4.751, -4.484], [0.0, 3.757, -4.196], [-4.557, 9.885, -4.196], [-3.038, 3.757, -4.196], [-1.519, 9.885, -4.196], [0.0, 1.848, -3.866], [-4.557, 7.976, -3.866], [1.519, 7.976, -3.866], [-1.519, 7.976, -3.866], [-3.038, 12.213, -3.178], [-4.557, 6.085, -3.178], [1.519, 6.085, -3.178], [-1.519, 6.085, -3.178], [0.0, 8.141, -2.462], [-1.519, 2.013, -2.462], [-3.038, 8.141, -2.462], [-6.076, 8.141, -2.462], [0.0, 6.251, -1.775], [3.038, 6.251, -1.775], [-3.038, 6.251, -1.775], [-6.076, 6.251, -1.775], [0.0, 4.341, -1.445], [3.038, 4.341, -1.445], [-3.038, 4.341, -1.445], [-1.519, 10.469, -1.445], [0.0, 9.476, -1.156], [-1.519, 3.348, -1.156], [-3.038, 9.476, -1.156], [1.519, 3.348, -1.156], [0.0, 0.476, -0.616], [-4.557, 6.604, -0.616], [1.519, 6.604, -0.616], [-1.519, 6.604, -0.616], [0.0, 9.008, 0.616], [-1.519, 2.88, 0.616], [-3.038, 9.008, 0.616], [1.519, 2.88, 0.616], [0.0, 0.008, 1.156], [-4.557, 6.136, 1.156], [1.519, 6.136, 1.156], [-1.519, 6.136, 1.156], [0.0, 5.143, 1.445], [3.038, 5.143, 1.445], [-3.038, 5.143, 1.445], [-6.076, 5.143, 1.445], [0.0, 3.233, 1.775], [-4.557, 9.361, 1.775], [-3.038, 3.233, 1.775], [-1.519, 9.361, 1.775], [0.0, 1.343, 2.462], [-4.557, 7.471, 2.462], [1.519, 7.471, 2.462], [-1.519, 7.471, 2.462], [0.0, 9.527, 3.178], [-1.519, 3.399, 3.178], [-3.038, 9.527, 3.178], [1.519, 3.399, 3.178], [0.0, 7.636, 3.866], [-1.519, 1.509, 3.866], [-3.038, 7.636, 3.866], [-6.076, 7.636, 3.866], [0.0, 5.727, 4.196], [3.038, 5.727, 4.196], [-3.038, 5.727, 4.196], [-6.076, 5.727, 4.196], [-4.557, 4.734, 4.484], [-1.519, 4.734, 4.484], [-3.038, 10.861, 4.484], [1.519, 4.734, 4.484], [0.002, 1.875, 5.046], [-4.558, 7.997, 5.052], [1.518, 8.001, 5.044], [-1.518, 8.0, 5.052], [-4.554, 4.279, 6.275], [-1.518, 4.273, 6.264], [-3.034, 10.375, 6.265], [1.513, 4.26, 6.271], [-1.515, 7.534, 6.812], [1.524, 7.53, 6.804], [-4.56, 7.535, 6.812], [-0.001, 1.41, 6.806], [3.043, 6.519, 7.115], [-3.038, 6.539, 7.16], [0.003, 6.537, 7.159], [-6.082, 6.534, 7.155], [-1.517, 10.739, 7.382], [3.035, 4.6, 7.377], [-3.027, 4.616, 7.39], [-0.008, 4.618, 7.392], [-3.041, 2.762, 8.102], [-0.006, 2.759, 8.124], [-1.501, 8.873, 8.153], [-4.564, 8.869, 8.152], [-3.033, 10.866, 8.834], [-1.508, 4.784, 8.85], [1.532, 4.779, 8.87], [-4.593, 4.807, 8.886], [0.022, 9.077, 9.527], [-3.028, 9.066, 9.557], [1.486, 2.975, 9.548], [-1.51, 2.89, 9.549], [3.054, 7.113, 9.762], [-3.019, 7.162, 9.83], [-6.137, 7.189, 9.822], [0.051, 7.165, 9.849], [-4.582, 6.22, 10.048], [-1.473, 6.158, 10.053], [-3.062, 12.232, 10.032], [1.557, 6.132, 10.116], [-3.03, 3.163, 10.744], [-0.045, 3.133, 10.857], [-4.565, 9.198, 10.886], [-1.499, 9.166, 10.91], [-2.861, 11.812, 11.801], [-1.512, 6.07, 11.891], [1.523, 5.928, 11.922], [-4.632, 6.246, 11.897], [1.129, 1.586, 12.162], [-3.019, 7.658, 12.232], [0.28, 7.692, 12.253], [-1.805, 3.972, 12.459], [3.005, 4.606, 12.581], [-1.016, 10.612, 12.646], [-3.744, 3.408, 13.544], [-1.373, 7.233, 14.988], [1.741, 2.71, 14.989], [0.007, 0.313, 15.031], [0.603, 9.354, 15.642], [1.599, 5.652, 15.767], [-3.155, 9.544, 15.978], [-5.326, 6.466, 16.964], [-0.58, 2.637, 16.924], [-1.62, 6.382, 17.704], [3.977, 5.837, 17.929], [-3.332, 4.225, 18.594], [2.352, 3.689, 19.145], [1.446, 7.409, 19.157], [-1.568, 9.75, 19.378], [-3.815, 6.686, 20.561], [-0.948, 4.181, 20.556], [0.128, 0.591, 20.691], [-0.929, 7.136, 21.064], [1.648, 2.735, 21.929], [0.503, 9.393, 22.256], [1.655, 5.822, 22.499], [-3.293, 9.546, 23.008], [-5.508, 6.256, 23.876], [-0.67, 2.614, 24.099], [-1.491, 6.305, 24.227], [3.85, 5.846, 24.83]]}, "structure_relaxed_in_r2scan": {"lattice_angstrom": [[4.557, 6.128, 0.0], [-7.596, 6.128, 0.0], [0.517, -0.887, 39.813]], "species": ["Au", "Au", "O", "Ca", "Ca", "Ca", "Ca", "Ca", "Ca", "O", "O", "O", "O", "O", "O", "O", "O", "Ga", "Ga", "Ga", "Ga", "O", "O", "O", "O", "Ga", "Ga", "Ga", "Ga", "O", "O", "O", "O", "O", "O", "O", "O", "Ga", "Ga", "Ga", "Ga", "O", "O", "O", "O", "Ga", "Ga", "Ga", "Ga", "O", "O", "O", "O", "O", "O", "O", "O", "Ga", "Ga", "Ga", "Ga", "O", "O", "O", "O", "Ga", "Ga", "Ga", "Ga", "O", "O", "O", "O", "O", "O", "O", "O", "Ga", "Ga", "Ga", "Ga", "O", "O", "O", "O", "Ga", "Ga", "Ga", "Ga", "O", "O", "O", "O", "O", "O", "O", "O", "Ga", "Ga", "Ga", "Ga", "O", "O", "O", "O", "Ga", "Ga", "Ga", "Ga", "O", "O", "O", "O", "O", "O", "O", "O", "Ga", "Ga", "Ga", "Ga", "O", "O", "O", "O", "Ga", "Ga", "Ga", "Ga", "O", "O", "O", "O", "O", "O", "O", "O", "Ga", "Ga", "Ga", "Ga", "O", "O", "O", "O", "Ga", "Ga", "Ga", "Ga", "O", "O", "O", "O", "O", "O", "O", "O", "Ga", "Ga", "Ga", "Ga", "O", "O", "O", "O", "Ga", "Ga", "Ga", "Ga", "O", "O", "O", "O", "O", "O", "O", "O", "Ca", "Ca", "Ca", "Ca", "Ca", "Ca", "O", "Au", "Au", "Au", "Ca", "Ca", "Ca", "Ca", "Ca", "Ca", "Au", "Au", "Ca", "Ca", "Ca", "Ca", "Ca", "Ca", "Au", "Au", "Ca", "Ca", "Ca", "Ca", "Ca", "Ca", "Au"], "cartesian_positions_angstrom": [[-3.912, 4.951, -14.985], [0.64, 5.717, -14.689], [-2.239, 7.636, -13.487], [-1.608, 9.826, -13.259], [2.666, 4.941, -12.54], [-1.569, 5.643, -12.417], [1.272, 8.068, -12.311], [-4.123, 7.726, -12.209], [0.041, 1.677, -12.175], [-1.506, 3.388, -11.95], [0.04, 9.798, -11.901], [1.605, 3.189, -11.903], [-3.233, 9.888, -11.818], [3.008, 6.428, -10.849], [-0.001, 6.345, -10.824], [-6.088, 6.447, -10.748], [-3.02, 6.303, -10.725], [-0.04, 9.549, -10.128], [-1.55, 3.345, -10.11], [-3.01, 9.519, -10.062], [1.551, 3.231, -10.065], [1.467, 8.48, -9.875], [-1.517, 8.523, -9.772], [-0.035, 2.338, -9.792], [-4.478, 8.438, -9.769], [1.492, 6.551, -9.581], [-1.513, 6.622, -9.542], [-4.566, 6.523, -9.528], [0.006, 0.421, -9.52], [1.536, 4.677, -8.89], [-1.512, 4.702, -8.853], [-4.572, 4.708, -8.804], [-3.046, 10.858, -8.805], [3.015, 6.739, -8.129], [0.004, 6.735, -8.122], [-3.018, 6.734, -8.08], [-6.079, 6.745, -8.071], [-0.008, 4.864, -7.429], [-3.029, 4.879, -7.406], [3.03, 4.88, -7.406], [-1.517, 11.014, -7.374], [-3.038, 2.956, -7.12], [-0.0, 2.955, -7.1], [-4.557, 9.096, -7.085], [-1.522, 9.097, -7.072], [-0.001, 8.086, -6.818], [-1.522, 1.952, -6.819], [-3.04, 8.085, -6.803], [-6.074, 8.092, -6.791], [-3.05, 11.358, -6.248], [-4.548, 5.22, -6.247], [1.509, 5.207, -6.269], [-1.511, 5.206, -6.259], [0.002, 7.627, -5.035], [-1.52, 1.5, -5.036], [-3.04, 7.626, -5.024], [-6.077, 7.625, -5.02], [-3.038, 10.878, -4.484], [-4.557, 4.751, -4.484], [1.519, 4.751, -4.484], [-1.519, 4.751, -4.484], [0.0, 3.757, -4.196], [-4.557, 9.885, -4.196], [-3.038, 3.757, -4.196], [-1.519, 9.885, -4.196], [0.0, 1.848, -3.866], [-4.557, 7.976, -3.866], [1.519, 7.976, -3.866], [-1.519, 7.976, -3.866], [-3.038, 12.213, -3.178], [-4.557, 6.085, -3.178], [1.519, 6.085, -3.178], [-1.519, 6.085, -3.178], [0.0, 8.141, -2.462], [-1.519, 2.013, -2.462], [-3.038, 8.141, -2.462], [-6.076, 8.141, -2.462], [0.0, 6.251, -1.775], [3.038, 6.251, -1.775], [-3.038, 6.251, -1.775], [-6.076, 6.251, -1.775], [0.0, 4.341, -1.445], [3.038, 4.341, -1.445], [-3.038, 4.341, -1.445], [-1.519, 10.469, -1.445], [0.0, 9.476, -1.156], [-1.519, 3.348, -1.156], [-3.038, 9.476, -1.156], [1.519, 3.348, -1.156], [0.0, 0.476, -0.616], [-4.557, 6.604, -0.616], [1.519, 6.604, -0.616], [-1.519, 6.604, -0.616], [0.0, 9.008, 0.616], [-1.519, 2.88, 0.616], [-3.038, 9.008, 0.616], [1.519, 2.88, 0.616], [0.0, 0.008, 1.156], [-4.557, 6.136, 1.156], [1.519, 6.136, 1.156], [-1.519, 6.136, 1.156], [0.0, 5.143, 1.445], [3.038, 5.143, 1.445], [-3.038, 5.143, 1.445], [-6.076, 5.143, 1.445], [0.0, 3.233, 1.775], [-4.557, 9.361, 1.775], [-3.038, 3.233, 1.775], [-1.519, 9.361, 1.775], [0.0, 1.343, 2.462], [-4.557, 7.471, 2.462], [1.519, 7.471, 2.462], [-1.519, 7.471, 2.462], [0.0, 9.527, 3.178], [-1.519, 3.399, 3.178], [-3.038, 9.527, 3.178], [1.519, 3.399, 3.178], [0.0, 7.636, 3.866], [-1.519, 1.509, 3.866], [-3.038, 7.636, 3.866], [-6.076, 7.636, 3.866], [0.0, 5.727, 4.196], [3.038, 5.727, 4.196], [-3.038, 5.727, 4.196], [-6.076, 5.727, 4.196], [-4.557, 4.734, 4.484], [-1.519, 4.734, 4.484], [-3.038, 10.861, 4.484], [1.519, 4.734, 4.484], [0.002, 1.86, 5.031], [-4.557, 7.982, 5.036], [1.518, 7.989, 5.028], [-1.518, 7.985, 5.038], [-4.552, 4.283, 6.264], [-1.517, 4.275, 6.253], [-3.031, 10.373, 6.249], [1.516, 4.257, 6.254], [-1.513, 7.534, 6.819], [1.526, 7.528, 6.806], [-4.56, 7.534, 6.817], [-0.002, 1.405, 6.81], [3.042, 6.506, 7.059], [-3.036, 6.534, 7.119], [0.005, 6.526, 7.106], [-6.08, 6.524, 7.109], [-1.516, 10.731, 7.396], [3.039, 4.588, 7.387], [-3.024, 4.612, 7.407], [-0.003, 4.608, 7.402], [-3.041, 2.761, 8.082], [-0.006, 2.757, 8.101], [-1.495, 8.876, 8.132], [-4.556, 8.871, 8.125], [-3.025, 10.874, 8.808], [-1.505, 4.79, 8.832], [1.53, 4.779, 8.836], [-4.578, 4.812, 8.869], [0.026, 9.078, 9.548], [-3.018, 9.075, 9.58], [1.501, 2.976, 9.576], [-1.498, 2.887, 9.555], [3.061, 7.109, 9.698], [-3.019, 7.168, 9.825], [-6.125, 7.194, 9.802], [0.045, 7.165, 9.82], [-4.58, 6.224, 10.058], [-1.477, 6.161, 10.06], [-3.052, 12.244, 10.025], [1.56, 6.145, 10.086], [-3.011, 3.156, 10.725], [-0.031, 3.121, 10.824], [-4.55, 9.238, 10.842], [-1.482, 9.187, 10.878], [-2.867, 11.806, 11.773], [-1.51, 6.062, 11.88], [1.535, 5.932, 11.871], [-4.644, 6.242, 11.89], [1.09, 1.569, 12.234], [-3.03, 7.627, 12.284], [0.282, 7.665, 12.286], [-1.823, 3.972, 12.498], [3.0, 4.628, 12.601], [-1.042, 10.621, 12.685], [-3.762, 3.408, 13.527], [-1.35, 7.221, 15.003], [1.688, 2.672, 15.076], [-0.053, 0.275, 15.059], [0.591, 9.339, 15.619], [1.536, 5.596, 15.75], [-3.211, 9.523, 15.955], [-5.331, 6.469, 16.98], [-0.607, 2.645, 16.931], [-1.619, 6.379, 17.723], [3.947, 5.827, 17.924], [-3.301, 4.193, 18.59], [2.341, 3.654, 19.128], [1.458, 7.378, 19.15], [-1.555, 9.739, 19.341], [-3.809, 6.68, 20.581], [-0.923, 4.196, 20.556], [0.136, 0.557, 20.712], [-0.922, 7.157, 21.048], [1.643, 2.716, 21.925], [0.524, 9.406, 22.211], [1.633, 5.818, 22.528], [-3.262, 9.542, 22.967], [-5.518, 6.237, 23.931], [-0.652, 2.604, 24.124], [-1.526, 6.278, 24.264], [3.814, 5.819, 24.77]]}}], "notes_on_the_results": {"notes": ["in cell 1 one or more of the contact's atoms have at least four O neighbours, as in their oxide, which the mixed layer's thickness can miss; the barrier is that of this reacted interface", "in cell 1 the two interfaces together hold much more O than the semiconductor's formula gives, as the search could add and remove atoms; a real contact with less O to draw on could have another barrier", "at electron barriers under 0.31 eV the Fermi level is inside r²SCAN's own conduction band, whose electrons may hold the barrier up", "a negative interface energy may mean that the two crystals gain by reacting, or may come from where a free chemical potential was put in its range. The barrier is that of the arrangements found, and another search could give a different one", "the search could add or remove atoms at the chemical potentials given, as if from a reservoir, and the interface energy includes what that gained; had the two crystals been their only source, with pure elements left over, the same cells would give −1.99 J/m², or less if those elements reacted in turn", "the valence edge is the highest level on the k-mesh, without spin–orbit coupling, so the gap and the hole barrier may be a little over this method's converged values"]}, "run_times": ["structure search with the learned potential PET-MAD (210 atoms): 835 s on 16 vCPUs (AMD EPYC).", "r²SCAN relaxation (210 atoms): 652 s on 16 vCPUs (Intel Xeon).", "r²SCAN single point (210 atoms): 650 s on 60 vCPUs (Intel Xeon)."]}